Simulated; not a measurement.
{"formula": "IrAl", "space_group": "Pm-3m", "property": "relaxed structure and ground state", "method": {"name": "r²SCAN+D3", "program": "dft", "in_general": "The crystal is relaxed with density functional theory in a plane-wave PAW code, using r²SCAN+D3, with spin. That is r²SCAN, a meta-GGA functional, with the D3(BJ) correction for dispersion forces. DFT starts from a learned potential's guess (PET-MAD or PET-OMat) where that lies near the starting structure, and from the starting structure too where the guess goes far. A few collinear magnetic orders are tried wherever a moment survives, and the relaxation keeps the starting symmetry unless such an order lowers it. All this is at 0 K, for perfectly ordered crystals, without zero-point energy, spin–orbit coupling or a Hubbard U. D3 adds an attraction between pairs of atoms, whose strength goes by their elements and their numbers of neighbours. It is used with Becke–Johnson damping and without its three-body term. D4 has one, but its pair terms differ too, since they depend on charges and have other fitted numbers. In the binding between layers, chains or molecules, that difference outweighed the triples in about half of 38 crystals that we compared. For some elements the pairs' strength can change abruptly with the number of neighbours, which put steps of up to 75 meV per atom in the energies of their measured crystals as we scaled the cells. Such steps turned up with Cr, Mn, Fe, Co, Ni, Ge, Mo, Tc, Ru, Pd, In, Sn, W, Re, Tl and Pb, though seldom with some of them."}, "structure": {"cell": {"a": 2.98}, "sites": [["Ir", "1a", 0, 0, 0], ["Al", "1b", 0.5, 0.5, 0.5]], "relaxed_in": "r²SCAN+D3", "starting_structure": "a calculated one from the Open Quantum Materials Database", "before_relaxation": {"space_group": "Pm-3m", "cell": {"a": 2.998}, "sites": [["Ir", "1a", 0, 0, 0], ["Al", "1b", 0.5, 0.5, 0.5]]}}, "values": {"volume_Å3_per_atom": 13.23, "density_g_per_cm3": 13.76, "formation_energy_eV_per_atom": -1.055, "band_gap_eV": 0.0, "magnetic_order": "none"}, "notes_on_the_results": {"notes": ["Relaxed IrAl: space group Pm-3m, 2 atoms in the primitive cell, 13.23 Å³ per atom, 13.76 g/cm³", "Neighbours: Ir has 8 Al at 2.58 Å and 6 Ir at 2.98 Å. Al has 8 Ir at 2.58 Å and 6 Al at 2.98 Å.", "Formation energy: −1.055 eV per atom, from fcc Ir (space group Fm-3m) and fcc Al (space group Fm-3m).", "Magnetism: no moments. No lower state came from starting with parallel spins.", "Band gap (r²SCAN+D3): none, so it is a metal. Its electrons could fill whole bands, but these overlap the next by at least 1.96 eV. The density of states at the Fermi level, averaged over about 0.1 eV, is 0.18 per eV per atom."]}, "run_times": {"this_calculation": ["The learned potential PET-MAD, first guess at the structure, which DFT may not use (2 atoms): 12 s on 4 vCPUs (AMD EPYC).", "r²SCAN+D3 single point, 4 runs (2 atoms): from 4 s (2,048 k-points, light settings) to 12 s (2,048 k-points, spin-polarised, light settings) on 4 vCPUs (Intel Xeon), summing to 33 s.", "r²SCAN+D3 relaxation, 2 runs (2 atoms, 5 steps): 6 s (3,456 k-points) and 10 s (8,788 k-points) on 4 vCPUs (Intel Xeon).", "r²SCAN+D3 single point with band energies (2 atoms, 13×13×13 k-mesh, bands at 288 k-points): 13 s on 4 vCPUs (Intel Xeon).", "s-dftd3, D3 dispersion energies at several volumes (2 atoms): 2 s on 4 vCPUs (AMD EPYC).", "Together these used 5.1 vCPU-minutes."]}}